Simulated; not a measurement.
{"formula": "Sr2Ga2Al", "space_group": "C2/m", "property": "relaxed structure and formation energy", "method": {"name": "r²SCAN", "program": "dft", "known_error": "On alloys and other crystals with few anions or none in our tests, it missed measured formation enthalpies by 0.05 eV per atom and volumes by 1.5% on average. Its competing phases and elements may have used any of our builds. Put on one zero, their energies agreed within 0.13 meV per atom in nine of ten, but about one magnetic run in fifty ended in another state."}, "notes": ["A learned potential took the relaxation's first steps, and DFT finished it. No distortion of lower symmetry was looked for, except any that an order of spins or orbitals brings, so the crystal may be unstable against one.", "The hull is built from a list of measured and predicted phases of these elements, in the same method. Most of those were relaxed by a learned potential and then loosely by DFT, which in a few left the potential's cell as it was.", "The states at the Fermi level are averaged over about 0.1 eV.", "A label such as Sr1 counts that element's sites, in the structure's order.", "The formation energy is relative to fcc Sr (ferromagnetic in r²SCAN, unlike the real metal; the moments lower that metal by about 8 meV per Sr atom), α-Ga and fcc Al.", "Our list of phases has no other structure of this formula, so none was compared."], "values": {"formation_energy_eV_per_atom": -0.455, "energy_above_hull_meV_per_atom": 26, "cohesive_energy_eV_per_atom": 3.03, "band_gap_eV": 0.0, "states_at_fermi_level_per_eV_per_atom": 0.47, "unenhanced_sommerfeld_coefficient_mJ_per_K2_per_mol_of_atoms": 1.12, "density_g_per_cm3": 4.23, "volume_Å3_per_atom": 26.81, "magnetic_order": "none", "dimensions_of_bonding": 3, "is_polar": false, "nearest_neighbours_Å": {"Ga–Al": 2.71, "Sr–Ga": 3.23}, "neighbours": {"Sr1": "7 Ga at 3.23 to 3.60 Å, 4 Al (2 at 3.30, 1 at 3.44 and 1 at 3.48 Å) and 4 Sr (1 at 3.91, 2 at 4.00 and 1 at 4.06 Å)", "Sr2": "6 Ga at 3.30 to 3.43 Å, 2 Al at 3.54 Å and 6 Sr at 3.87 to 4.09 Å", "Ga1": "3 Al (2 at 2.71 and 1 at 2.79 Å), 1 Ga at 2.97 Å and 6 Sr at 3.23 to 3.60 Å", "Ga2": "1 Al at 2.73 Å, 1 Ga at 2.74 Å (Al–Ga–Ga 119°) and 7 Sr at 3.30 to 3.43 Å", "Al": "4 Ga (2 at 2.71, 1 at 2.73 and 1 at 2.79 Å) and 6 Sr at 3.30 to 3.54 Å"}, "shortest_distances_of_other_pairs_Å": {"Al–Al": 3.84}, "lowest_mixture_of_other_formulas": [{"formula": "Sr3Ga2Al3", "space_group": "P6_3/mmc", "share_of_atoms": 0.533, "formation_energy_eV_per_atom": -0.426, "structure_is_by_analogy": true}, {"formula": "SrGa2", "space_group": "P6/mmm", "share_of_atoms": 0.244, "formation_energy_eV_per_atom": -0.602, "structure_is_from": "the Materials Project"}, {"formula": "Sr8Ga7", "space_group": "P2_13", "share_of_atoms": 0.222, "formation_energy_eV_per_atom": -0.481, "structure_is_from": "the Materials Project"}], "energy_above_that_mixture_meV_per_atom": 26}, "structure": {"cell": {"a": 11.556, "b": 4.627, "c": 11.465, "beta": 118.99}, "sites": [["Sr", "4i", 0.0043, 0, 0.3314], ["Sr", "4i", 0.1908, 0, 0.1085], ["Ga", "4i", 0.3546, 0, 0.447], ["Ga", "4i", 0.4904, 0, 0.1143], ["Al", "4i", 0.2821, 0, 0.6461]], "relaxed_in": "r²SCAN", "before_relaxation": {"source": "a calculated one from the Alexandria database", "space_group": "C2/m", "cell": {"a": 11.638, "b": 4.647, "c": 11.51, "beta": 118.94}, "sites": [["Sr", "4i", 0.0035, 0, 0.3313], ["Sr", "4i", 0.1902, 0, 0.1084], ["Ga", "4i", 0.3545, 0, 0.4462], ["Ga", "4i", 0.4889, 0, 0.1157], ["Al", "4i", 0.2817, 0, 0.6454]]}}, "notes_on_the_results": {"notes": ["The relaxed crystal is itself among the listed phases, one from Alexandria.", "No lower state came from starting with parallel or opposed spins."]}, "run_times": {"relaxation_and_ground_state": ["The learned potential PET-MAD, first guess at the structure, which DFT may not use (10 atoms): 13 s on 4 vCPUs (AMD EPYC).", "r²SCAN single point, 4 runs (10 atoms): from 10 s (128 k-points, light settings) to 16 s (40 k-points, spin-polarised) on 4 vCPUs (AMD EPYC), summing to 48 s.", "r²SCAN single point, 8 runs: from 8 s (10 atoms, 128 k-points, spin-polarised, light settings) to 17 s (20 atoms, 64 k-points, spin-polarised, light settings) on 16 vCPUs (AMD EPYC), summing to 1.7 min.", "r²SCAN relaxation (10 atoms, 192 k-points, 6 steps): 15 s on 16 vCPUs (AMD EPYC).", "r²SCAN single point with band energies (10 atoms, 200 k-points, bands at 278 k-points): 16 s on 16 vCPUs (AMD EPYC).", "Together these used 40 vCPU-minutes."]}}